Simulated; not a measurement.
{"property": "adsorption energy", "adsorbate": "CO", "adsorbate_name": "carbon monoxide", "adsorbate_formula": "CO", "surface": "bare rutile GeO₂(110)", "series": ["Adsorption of CO on the bare (110) faces of rutile oxides, changing the metal"], "definition": "The energy of the slab with one adsorbate, less those of the relaxed clean slab and the free adsorbate, so that a negative one means binding. It has no zero-point, thermal or spin–orbit term.", "method": "Plane-wave PAW DFT, with a dipole correction and Gaussian smearing of 0.01 eV, extrapolated to none. r²SCAN+rVV10 relaxed the slabs at a cutoff of 570 eV with the Γ point. rev-vdW-DF2, RPBE-D3, HSE06-D3 and ωB97M-V are self-consistent single points on those structures, at 510 eV (570 for ωB97M-V). D3 is the dftd3 library's, with zero damping for RPBE and Becke–Johnson damping for HSE06. The free adsorbate is in a box, at Γ. The DFT code's cutoffs are the middle of a smooth edge, and its single points have its search for lower electronic states. The slab's runs have no spin, and that with the adsorbate was tested for a magnetic state. Another of this case's structures may have a partly filled band, so this one and the clean slab also had single points with a Γ-centred 3×3 mesh. Those move its energy in r²SCAN+rVV10 only by 0.02 eV (3% of the first value), and the first mesh's values are kept. The lowest few structures were ranked again on the denser mesh, which gives the other relaxed structures' energies.", "slab": "The slab was cut from the bulk crystal, with 4 trilayers, of which the lowest 2 are held. Its back is bare and relaxed. Its cell has 96 O and 48 Ge, and one adsorbate on one side, which is 0.93 per nm².", "search": "The learned potential PET-MAD with D3 proposed poses from 80 starts and 24 further moves. DFT took a few steps in 10 trials, and went on to relax 5. The search was for the whole molecule, and didn't look for its reactions, whose products may lie much lower. Starts were put in contact, so a barrier may lie between the gas and a structure here.", "known_errors": "Against 25 measured energies of small molecules on bare MgO, TiO₂ and ZnO, r²SCAN+rVV10 passed our check. It missed them by 0.12 eV on average (20% of their mean), always binding too strongly, and changes between like cases by 0.08 eV (23%). The other methods' errors in the energies were 9% in rev-vdW-DF2, 17% in RPBE-D3, 24% in HSE06-D3 and 19% in ωB97M-V. In 76 adsorptions of molecules on silicon and, less often, its oxide and nitride, mostly weak ones, the mean differences from our values corrected to CCSD(T) were 8% (0.05 eV) for r²SCAN+rVV10, 10% for rev-vdW-DF2, 12% for ωB97M-V, 15% for RPBE-D3 and 17% for HSE06-D3. In 70 random cases, two searches that were at least as thorough as this one differed by over 0.05 eV in five (by up to 1.2 eV, or about 50%), and in a sixth only one of them found a minimum with the molecule whole. So a lower structure is missed in a few per cent or more. In 25 cases, 1.3 to 2 times the area moved the energy by 0.02 eV on average (1%), and 0.19 at most. In 27 cases on nine crystalline faces, a slab half as thick again moved it by 0.01 eV on average (1%) and 0.08 at most, but on rutile TiO₂(110) the thickness moved it by up to 0.3 eV (12%).", "notes": ["Binding on this face changes with the number of layers. On the bare slab, split water is bound about 0.1 eV (7%) more weakly than with five or six."], "adsorption_energy_eV": {"r²SCAN+rVV10": -0.63, "rev-vdW-DF2": -0.49, "RPBE-D3": -0.4, "HSE06-D3": -0.59, "ωB97M-V": -0.55}, "agreement": "The 5 functionals agree on the sign. They span 0.23 eV, or 37% of r²SCAN+rVV10's value.", "log10_of_the_desorption_rate_per_s": {"about": "Only an estimate, which takes the binding energy for the barrier. Its prefactor of 1e15 per second is assumed, and could be off by two or three powers of ten. Each 0.1 eV of error in the energy is about another, and r²SCAN+rVV10 mostly binds too strongly, so the true rate is probably higher, and may lie outside the range. A reaction may come first.", "150 °C": {"r²SCAN+rVV10": 7, "range_over_the_functionals": [7, 10]}, "300 °C": {"r²SCAN+rVV10": 9, "range_over_the_functionals": [9, 11]}}, "in_r²SCAN+rVV10": {"geometry": {"about": "A bond here is a distance within 0.4 Å of the sum of two covalent radii, or 0.3 Å with H.", "binding": "Its C is bonded to 1 Ge of the surface.", "bonds_to_the_surface": {"adsorbate C to surface Ge (which had bonds to 5 O)": {"ang": [2.28], "bond_index_ICOBI": [0.38]}}, "height_of_its_lowest_C_over_the_outermost_O_ang": 0.91, "its_most_changed_bonds_free_and_adsorbed_ang": {"C–O": [[1.126, 1.118]]}, "largest_move_in_the_slab_but_for_H_ang": {"Ge": 0.1}, "shortest_distance_to_its_periodic_images_ang": 10.62}, "parts_of_the_energy_eV": {"straining_the_slab": 0.15, "straining_the_adsorbate": 0.0, "joining_the_two_in_those_shapes": -0.78}, "rVV10's_term_within_the_whole_eV": -0.16, "bader_charges_e": {"net_on_the_adsorbate's_atoms": 0.08, "at_its_closest_bonds_before_and_after": {"adsorbate C": [1.21, 1.2], "surface Ge (which had bonds to 5 O)": [2.53, 2.54]}}, "dipole_of_the_free_adsorbate_debye": 0.18, "shift_of_the_vacuum_level_on_adsorption_eV": -0.44, "vibrations": {"about": "Harmonic and unscaled. The slab is fixed but for atoms bonded to the adsorbate (unless 6.5 or more times as heavy as their partner), so some modes are partly the slab's. The zero-point change is with all of it fixed. The adsorbed list has only modes with over 12% of their kinetic energy on the adsorbate. Modes against the surface are rough, and those under 100 cm⁻¹ aren't listed.", "free_per_cm": [2196], "adsorbed_per_cm": [2260, 376, 339, 307, 270, 169], "change_of_zero_point_energy_on_adsorption_eV": 0.06}, "other_relaxed_structures": [{"binding": "No atom of it is within bonding distance of the surface, and it has no ordinary hydrogen bond.", "energy_from_the_same_zero_eV": -0.27}, {"binding": "It has become CO2 (with O from the slab, with no bond to the surface). Within the slab 2 Ge–O bonds opened.", "energy_from_the_same_zero_eV": 1.17}], "structure": {"about": "In Å, from the slab's nearest atom, with z along the outward normal.", "cell_ang": [[10.619, 0.0, 0.0], [3.333, 10.083, 0.0], [0.0, 0.0, 29.0]], "adsorbate": ["C 0.00 0.00 2.28", "O 0.01 0.00 3.39"], "nearest_atoms_of_the_slab": ["Ge 0.00 0.00 0.00", "O 1.87 -0.08 0.17", "O -0.51 -1.80 0.17", "O 0.51 1.80 0.17", "O -1.87 0.08 0.17", "O 1.79 -2.48 1.36", "O -1.79 2.48 1.36", "Ge 2.34 1.69 -0.12", "Ge -2.34 -1.69 -0.12", "Ge 2.98 -1.67 0.29"]}}, "orbital_levels_from_the_vacuum_eV": {"about": "A thin slab's edges differ from a thick crystal's, and may be those of either face. An empty level within 1.2 eV of the vacuum is left out.", "r²SCAN+rVV10": {"clean_slab_over_the_whole_zone": {"highest_filled": -8.26, "lowest_empty": -5.97}, "free_adsorbate": {"highest_filled": -9.43, "lowest_empty": -1.61}, "with_the_adsorbate_on_the_mesh": {"highest_filled": -7.84, "lowest_empty": -5.49, "shares_of_those_on_the_adsorbate": [0.0, 0.0]}}, "HSE06": {"clean_slab_over_the_whole_zone": {"highest_filled": -9.12, "lowest_empty": -5.63}, "free_adsorbate": {"highest_filled": -10.32}, "with_the_adsorbate_on_the_mesh": {"highest_filled": -8.72, "lowest_empty": -5.15, "shares_of_those_on_the_adsorbate": [0.0, 0.0]}}}, "runs_below": "They are those on the slab with its adsorbate, and any that ran out of memory. The references' had like inputs, and are left out with their warnings. The first steps were stopped after six on purpose, which the DFT code can call a failure.", "run_times": ["search for poses with the learned potential PET-MAD-S 1.6.0 and D3 (146 atoms): 1,532 s on 16 vCPUs (AMD EPYC).", "r²SCAN+rVV10 first steps from several poses in the DFT code, 3 runs (146 atoms): 375 to 894 s each on 8 vCPUs (Intel Xeon).", "r²SCAN+rVV10 relaxation, 5 runs (146 atoms): 56 to 132 s each on 8 vCPUs (AMD EPYC, Intel Xeon).", "r²SCAN+rVV10 forces at displaced structures, for vibrations, in the DFT code (146 atoms): 605 s on 8 vCPUs (AMD EPYC).", "r²SCAN+rVV10 single point, 3 runs (146 atoms): 130 to 263 s each on 8 vCPUs (AMD EPYC, Intel Xeon).", "rev-vdW-DF2 and RPBE single points (146 atoms): 38 s on 8 vCPUs (AMD EPYC).", "HSE06 single point (146 atoms): 331 s on 8 vCPUs (AMD EPYC).", "ωB97M-V single point (146 atoms): 1,302 s on 8 vCPUs (AMD EPYC).", "r²SCAN+rVV10 single point, 3 runs (146 atoms): 208 to 269 s each on 16 vCPUs (AMD EPYC 9755)."]}